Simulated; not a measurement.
{"formula": "SrCa4O5", "space_group": "C2/m", "property": "electronic permittivity and Born charges", "method": {"name": "HSE06 perturbation theory, with the ions held, on the structure from r²SCAN", "program": "dft", "known_error": "In our tests of HSE06 on 19 crystals without moments, the electronic permittivity was typically 2% from the measured one, and at worst 35% too low."}, "notes": ["The indices and the reflectance, at normal incidence, hold well below the gap and above the vibrations, and the polarisability is by Clausius and Mossotti's relation.", "Tensors have x along a and y in the plane of a and b, and a Born tensor is that of the atom at its site's listed position, with a row for each direction of the field. An element's sites are numbered in the structure's order.", "The structure's stability wasn't tested in HSE06.", "The remaining notes are on the crystal's structure and ground state.", "The gap in r²SCAN is typically 20 to 30% too narrow, by our tests."], "values": {"electronic_permittivity": 3.35, "refractive_index": 1.83, "principal_refractive_indices": [1.831, 1.831, 1.832], "birefringence": 0.0, "reflectance_below_the_gap": 0.086, "electronic_polarisability_Å3_per_formula_unit": 15.2, "electronic_permittivity_tensor": [[3.35, 0, 0], [0, 3.35, 0], [0, 0, 3.36]], "born_charges_e": [{"site": "Sr", "mean": 2.42, "tensor": [[2.45, 0, -0.01], [0, 2.37, 0], [-0.03, 0, 2.44]]}, {"site": "Ca1", "mean": 2.29, "tensor": [[2.27, 0, -0.02], [0, 2.33, 0], [-0.02, 0, 2.28]]}, {"site": "Ca2", "mean": 2.29, "tensor": [[2.3, 0, 0.02], [0, 2.29, 0], [0.03, 0, 2.29]]}, {"site": "O1", "mean": -2.29, "tensor": [[-2.28, 0, 0.01], [0, -2.29, 0], [-0.03, 0, -2.29]]}, {"site": "O2", "mean": -2.32, "tensor": [[-2.3, 0, -0.06], [0, -2.28, 0], [-0.05, 0, -2.38]]}, {"site": "O3", "mean": -2.34, "tensor": [[-2.36, 0, 0.06], [0, -2.38, 0], [0.07, 0, -2.27]]}]}, "structure": {"cell": {"a": 11.429, "b": 3.44, "c": 8.452, "beta": 119.49}, "sites": [["Sr", "2a", 0, 0, 0], ["Ca", "4i", 0.1979, 0, 0.7962], ["Ca", "4i", 0.399, 0, 0.5952], ["O", "2c", 0, 0, 0.5], ["O", "4i", 0.2039, 0, 0.3082], ["O", "4i", 0.3951, 0, 0.1074]], "relaxed_in": "r²SCAN", "starting_structure": "a calculated one from the Alexandria database"}, "ground_state": {"method": "r²SCAN", "program": "dft", "energy_above_hull_meV_per_atom": 20, "magnetic_order": "none"}, "run_times": {"this_property": ["HSE06 single point (10 atoms, 24 k-points): 8 s on 16 vCPUs (AMD EPYC).", "HSE06 DFPT permittivity and Born charges with their ground state (10 atoms, 24 k-points): 4.8 min on 16 vCPUs (AMD EPYC).", "HSE06 DFPT permittivity and Born charges with their ground state (10 atoms, 81 k-points, 160-point k-mesh for the field's response in a reduced basis, 336-point k-mesh for the sum of the electric susceptibility, 4×4×4 k-mesh for the exact exchange in that response): 99 min on 32 vCPUs (Intel Xeon).", "Together these used 54 vCPU-hours."]}}